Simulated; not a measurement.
{"formula": "BaCoRuAs2", "space_group": "I-4m2", "property": "electric field gradients and quadrupole couplings", "method": {"name": "r²SCAN", "program": "dft", "known_error": "In our tests on 74 crystals, 83 quadrupole couplings of various elements lay typically 10% from the measured ones, and within 25% four times in five, though small ones can be far off."}, "notes": ["The gradients are for atoms at rest. Vzz is the tensor's principal value of largest size. A coupling is the size of eQVzz/h, for the isotope's tabulated quadrupole moment Q (Stone, IAEA, INDC(NDS)-0833, 2021).", "The remaining notes are on the crystal's structure and ground state.", "r²SCAN puts the magnetic metals Cr, Fe and Co too low in energy beside many of their compounds, so one that has been made can seem unstable, most of all where that element is among its competing phases."], "caution": "Some of these results are doubtful; see the notes after them.", "structure": {"cell": {"a": 3.985, "c": 12.912}, "sites": [["Ba", "2a", 0, 0, 0], ["Co", "2c", 0, 0.5, 0.25], ["Ru", "2d", 0, 0.5, 0.75], ["As", "4e", 0, 0, 0.3494]], "relaxed_in": "r²SCAN", "starting_structure": "a calculated one, made by putting other elements into a structure from the Materials Project or the Crystallography Open Database and relaxing it with the learned potential PET-OMat"}, "values": {"sites": {"Ba": {"Vzz_1e21_V_per_m2": -10.2, "asymmetry": 0.0, "isotope": "137Ba", "quadrupole_coupling_size_MHz": 58.2, "highest_NQR_line_MHz": 29.1}, "Co": {"Vzz_1e21_V_per_m2": -1.19, "asymmetry": 0.0, "isotope": "59Co", "quadrupole_coupling_size_MHz": 12.1, "highest_NQR_line_MHz": 2.59}, "Ru": {"Vzz_1e21_V_per_m2": 1.37, "asymmetry": 0.0, "isotope": "101Ru", "quadrupole_coupling_size_MHz": 15.2, "highest_NQR_line_MHz": 4.56}, "As": {"Vzz_1e21_V_per_m2": 3.06, "asymmetry": 0.76, "Vzz_axis": "at right angles to c", "isotope": "75As", "quadrupole_coupling_size_MHz": 23.0, "highest_NQR_line_MHz": 12.6}}}, "ground_state": {"method": "r²SCAN", "program": "dft", "energy_above_hull_meV_per_atom": 13, "magnetic_order": "none"}, "notes_on_the_results": {"notes": ["By Löwdin's projections, As's p orbital along the axis of Vzz holds 1.23 electrons, and the two across it 1.21 each on average. These counts move charge from anions to cations, so they compare only between sites with like neighbours, and to about 0.03 electron. In our tests an imbalance of under 0.2 electron followed the gradient poorly.", "At Ba, Co and Ru, a coarser mesh of k-points may change the gradient by up to a quarter, or by 0.04 × 10²¹ V/m² where it is small."]}, "run_times": {"this_property": ["r²SCAN single point with electric field gradients, 2 runs (5 atoms): 35 s (1,944 k-points) and 64 s (3,969 k-points) on 4 vCPUs (AMD EPYC).", "r²SCAN single point (5 atoms, 972 k-points): 27 s on 4 vCPUs (AMD EPYC).", "Together these used 8.4 vCPU-minutes."]}}